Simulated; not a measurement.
{"formula": "Ag2SnTeSe2", "space_group": "Cmc2_1", "property": "point defect", "of": {"defect": "Te vacancy"}, "method": {"name": "DD-RSH-CAM supercell at one k-point, with the atoms held where r²SCAN+rVV10 left them after a search in PBEsol, and corrected for its size", "program": "VASP 6.6.1, with our DFT code for the band gap and the permittivities, and pydefect 0.10.1 for the correction", "known_error": "Seven anion vacancies' levels were 0.2 eV from measured ones on average."}, "notes": ["Those differ slightly, which adds to the error of any difference between the runs, and can by itself fail a check.", "Charges from +2 to −2 were calculated, in a supercell of 48 atoms whose images lie 10.5 Å apart. There, at one mean-value k-point, away from Γ, VASP relaxed twelve defect structures with PBEsol, and then, with r²SCAN+rVV10, the best at each charge that the defect held. A relaxation stops, often at its first step in the second functional, once it is predicted to gain under 4 meV more in the first or 8 meV in the second, and that gain is counted. One that runs out of steps may have up to 50 meV left. The size correction (after Kumagai and Oba) uses a static permittivity of 10.7 to 12.9 by axis, from our DFT code's perturbation theory with r²SCAN. That functional gives this crystal a direct gap of only 0.27 eV, so the permittivity is a rough one, from a coarse k-mesh that avoids the points of high symmetry.", "The remaining notes are on the crystal's structure and ground state.", "The ground state's two gaps alone don't show whether spin–orbit coupling has inverted the bands.", "r²SCAN+rVV10 puts Cu's and Ag's filled d levels too high, so such a compound's gap is typically 0.6 to 1.1 eV too narrow, and can close."], "caution": "Some of these results are doubtful; see the notes after them.", "values": {"host_band_gap_eV": 0.98, "stable_charges": [0, -1], "transition_levels": [{"charges": "0/-1", "above_valence_band_eV": 0.53, "below_conduction_band_eV": 0.46}]}, "structure": {"cell": {"a": 12.781, "b": 7.557, "c": 7.246}, "sites": [["Ag", "8b", 0.1724, 0.1549, 0], ["Sn", "4a", 0, 0.3161, 0.4534], ["Te", "4a", 0, 0.3271, 0.8446], ["Se", "8b", 0.1682, 0.1672, 0.3611]], "relaxed_in": "r²SCAN+rVV10", "starting_structure": "a calculated one from the Alexandria database"}, "ground_state": {"method": "r²SCAN+rVV10", "program": "our DFT code", "energy_above_hull_meV_per_atom": 61, "magnetic_order": "none"}, "notes_on_the_results": {"notes": ["VASP then ran DD-RSH-CAM on three of the defect's structures and on the perfect cell, with the atoms held. Those are the states that were stable in r²SCAN or might become so, and the hybrid hasn't tested any other charge. The valence-band top is the perfect cell's highest level, moved by r²SCAN's step from its k-point to the true top, and the gap of 1.0 eV is DD-RSH-CAM's by our DFT code. These values leave out spin–orbit coupling, which narrows the ground state's gap by 0.09 eV. DD-RSH-CAM's share of exact exchange falls from 100% at short range to 9% at long range, which is the inverse of the crystal's electronic permittivity, and is half way between at 0.4 Å.", "As the Fermi level rises through the gap, the defect's charge goes from 0 to −1. (0/−1) lies 0.53 eV above the valence-band top and 0.46 eV below the conduction-band bottom. No positive state was found to be stable in the gap.", "Counting from the valence-band top, the study from r²SCAN+rVV10's energies, in HSE06's gap of 0.7 eV, has (0/−1) at 0.22 eV; (−1/−2) at 0.48 eV. That puts (0/−1) 0.53 eV and (−1/−2) 0.26 eV below HSE06's conduction-band bottom. Not all of that study's levels are settled.", "At a charge of 0, its 2 nearest Ag (at first 2.80 Å away) move about 0.5 Å outwards, and its 2 nearest Sn (at first 2.81 to 2.84 Å away) move about 0.5 Å inwards. At a charge of −1, with one unpaired electron and 78% of the atoms' spin on two Sn, one Te and four Se, its 2 nearest Ag (at first 2.80 Å away) move about 0.5 Å outwards, and its 2 nearest Sn (at first 2.81 to 2.84 Å away) move about 0.55 Å inwards."]}, "run_times": {"this_property": ["Our DFT code, r²SCAN DFPT permittivity and Born charges with their ground state (12 atoms, 5×5×5 k-mesh, further k-points of its own for the field's response): 10 min on 4 vCPUs (Intel Xeon 6975P-C).", "Our DFT code, RPA@r²SCAN dielectric matrix at one q-point with its ground state (12 atoms, 2 k-points, 1,460 empty bands, 150 eV screening cutoff): 41 s on 16 vCPUs (AMD EPYC).", "Our DFT code, DD-RSH-CAM single point, 2 runs (12 atoms, 60 k-points): 4.2 to 5.5 min each on 16 vCPUs (AMD EPYC).", "Our DFT code, DD-RSH-CAM's screened stand-in single point with band energies, 2 runs (12 atoms, 60 k-points): 5.1 min (bands at 2 k-points) and 6.3 min (bands at 5 k-points) on 16 vCPUs (AMD EPYC).", "Our DFT code, r²SCAN single point, 2 runs (12 atoms): 8 s (36 k-points) and 26 s (5×5×5 k-mesh) on 4 vCPUs.", "Our DFT code, r²SCAN single point with band energies, 3 runs (12 atoms, 72 k-points): from 17 s (bands at 4 k-points) to 1.8 min (bands at 76 k-points) on 4 vCPUs (Intel Xeon), summing to 2.4 min.", "Our DFT code, HSE06 single point with band energies, 2 runs (12 atoms, 60 k-points): 3.6 min (bands at 2 k-points) and 4.6 min (bands at 5 k-points) on 16 vCPUs (AMD EPYC).", "Our DFT code, HSE06 single point (12 atoms, 60 k-points): 3.1 min on 16 vCPUs (AMD EPYC).", "Our DFT code, r²SCAN single point with band energies (12 atoms, 64 k-points, bands at 4 k-points): 22 s on 4 vCPUs (AMD EPYC).", "Our DFT code, r²SCAN DFPT permittivity and Born charges with their ground state (12 atoms, 3×3×3 k-mesh): 4.0 min on 16 vCPUs (AMD EPYC).", "Our DFT code, r²SCAN DFPT Γ-point phonons with their ground state (12 atoms, 3×3×3 k-mesh): 17 min on 16 vCPUs (AMD EPYC).", "pydefect, finite-size charge corrections, 13 runs: 2 to 3 s each on 4 vCPUs (AMD EPYC), summing to 33 s.", "Its runs, timed or not, include those on the perfect crystal, and the semilocal search for the defect's structures."]}}